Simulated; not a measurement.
{"formula": "KHg2SnBr8", "space_group": "P-1", "property": "effective masses", "method": {"name": "r²SCAN+rVV10 without spin–orbit coupling or phonons, as the bare bands' conductivity masses, averaged over each edge's carriers at 300 K", "program": "The DFT code and BoltzTraP2 26.3.1"}, "notes": ["A carrier's mass is the harmonic mean over directions.", "The distance to the next band is the least at one k-point, among the states within 0.1 eV of the edge.", "The moments are held in their order, which a real crystal may have lost at 300 K. Another order, even of nearly the same energy, can halve or double a heavy mass.", "The remaining notes are on the crystal's structure and ground state.", "r²SCAN+rVV10 can choose the wrong magnetic order, or give one to a crystal that really has none."], "caution": "Some of these results are doubtful; see the notes after them.", "values": {"electron_mass_mₑ": 8.9, "electron_masses_by_direction_mₑ": {"at 21° from [101]": 4.1, "at 23° from [1−1−1]": 16, "at 13° from [110]": 38}, "electron_mass_within_layers_mₑ": 7.1, "electron_density_of_states_mass_mₑ": 8.5, "effective_density_of_conduction_states_at_300_K_per_cm3": 6.2e+20, "distance_to_the_next_conduction_band_of_its_spin_eV": 0.71, "hole_mass_mₑ": 8.5, "hole_masses_by_direction_mₑ": {"at 17° from [1−1−1]": 5.6, "at 20° from [101]": 9.2, "at 15° from [110]": 15}, "hole_mass_within_layers_mₑ": 7.8, "hole_density_of_states_mass_mₑ": 8.0, "effective_density_of_valence_states_at_300_K_per_cm3": 5.7e+20, "distance_to_the_next_valence_band_of_its_spin_eV": 1.45}, "structure": {"cell": {"a": 6.803, "b": 6.976, "c": 9.208, "alpha": 111.87, "beta": 91.56, "gamma": 100.77}, "sites": [["K", "1a", 0, 0, 0], ["Hg", "2i", 0.4862, 0.2401, 0.7931], ["Sn", "1b", 0, 0, 0.5], ["Br", "2i", 0.0919, 0.7164, 0.2119], ["Br", "2i", 0.1634, 0.804, 0.663], ["Br", "2i", 0.3798, 0.2623, 0.5324], ["Br", "2i", 0.4636, 0.2723, 0.0745]], "relaxed_in": "r²SCAN+rVV10", "starting_structure": "a calculated one from the Alexandria database"}, "ground_state": {"method": "r²SCAN+rVV10", "program": "dft", "energy_above_hull_meV_per_atom": 87, "magnetic_order": "antiferromagnetic"}, "notes_on_the_results": {"notes": ["The gap of these bands, 0.34 eV, is well under HSE06's, 0.82, so their edges may be other states than the real ones, or have other shapes.", "The magnetic cell is twice as large as the crystal's primitive cell. That folds the bands, so the next band can be the same one, brought from another wavevector.", "The remaining notes are on the crystal's structure and ground state.", "The crystal's relaxation moved far from the starting structure.", "In r²SCAN+rVV10, a gap as narrow as this crystal's is often half the real one, or less.", "By the formula's charges, its Sn has a partly filled s shell, so in the real crystal those ions may split into two valences, and have no moments. In our tests the lowest forms of BaBiO₃, SrBiO₃ and BiO₂ had two Bi sites and no moments."], "on_the_method": {"known_error": "We have no test on magnets or on bands as narrow as its electrons' and holes', whose masses depend strongly on the functional, and whose real carriers often hop as small polarons."}}, "run_times": {"this_property": ["r²SCAN+rVV10 single point with band energies, 6 runs (24 atoms, 140 k-points, spin-polarised): from 1.8 min (bands at 37 k-points) to 7.2 min (bands at 320 k-points) on 16 vCPUs, summing to 21 min.", "BoltzTraP2, band interpolation and Boltzmann transport (24 atoms, 4 bands, 539 irreducible k-points): 3 s on 4 vCPUs (AMD EPYC).", "Together these used 5.5 vCPU-hours."]}}